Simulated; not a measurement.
{"formula": "CaMnF6", "space_group": "C2/m", "property": "band gap", "method": {"name": "HSE06, without phonons or spin–orbit coupling", "program": "dft", "known_error": "In our tests on 44 magnetic insulators of 3d metals, HSE06 missed the measured gap, mostly an edge of absorption, by 0.7 eV on average, and was usually too wide."}, "notes": ["Whether the gap is direct is judged in the zone of the magnetic cell, which is twice as large as the crystal's primitive cell and folds its bands.", "Excitations within a partly filled d shell can absorb light far below this gap.", "The remaining notes are on the crystal's structure and ground state.", "r²SCAN+U can choose the wrong magnetic order, or give one to a crystal that really has none."], "caution": "The crystal's structure or ground state is in some doubt; see the notes after the results.", "values": {"band_gap_eV": 5.58, "gap_type": "indirect, but nearly direct", "least_direct_gap_eV": 5.6, "sizes_of_the_largest_moments_within_atomic_spheres_μB": {"Mn": 2.52}}, "structure": {"cell": {"a": 9.417, "b": 5.731, "c": 5.469, "beta": 124.72}, "sites": [["Ca", "2a", 0, 0, 0], ["Mn", "2d", 0, 0.5, 0.5], ["F", "4i", 0.2798, 0, 0.3948], ["F", "8j", 0.0558, 0.2771, 0.7746]], "relaxed_in": "r²SCAN+U (U = 1.7 eV on Mn)", "starting_structure": "a calculated one from the Alexandria database"}, "ground_state": {"method": "r²SCAN+U", "program": "dft", "energy_above_hull_meV_per_atom": 6, "band_gap_eV": 3.92, "magnetic_order": "antiferromagnetic", "kind_of_order_is_decided_in_this_method": false}, "notes_on_the_results": {"notes": ["The remaining notes are on the crystal's structure and ground state.", "The crystal's relaxation moved far from the starting structure.", "The crystal lies 6 meV per atom above another structure of this formula, one from the Materials Project in space group R-3.", "The magnetic order is undecided, since the lowest states are too close to rank with confidence.", "The gap depends on the order: in r²SCAN+U and on the same k-points, another state, with a net moment of 3.0 μB per formula unit, has a gap that is 0.08 eV narrower."]}, "run_times": {"this_property": ["HSE06 single point with band energies (16 atoms, 24 k-points, bands at 7 k-points, spin-polarised): 28 s on 16 vCPUs (AMD EPYC)."]}}